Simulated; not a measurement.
{"subject": "Diffusion of one Cl adatom on bare Ge(100), with buckled dimers (p(2×2))", "series": ["Adatoms on bare Ge(100), with buckled dimers (p(2×2)), in which the adatom changes", "Cl adatoms on bare faces of compounds and semiconductors, in which the substrate changes"], "substrate": "The cell has Ge₅₆H₁₆ and one adatom, in 11.31 × 11.31 Å at 90°, and is 25.2 Å high. The slab was cut from the bulk crystal, with 7 atomic layers and an H-capped back. The lowest 2 layers and their H are held. Its lattice constants are r²SCAN+rVV10's. The p(2×2) buckling stands in for the real face's closely related c(4×2). The clean slab was relaxed in each semilocal method, also from one random shake, after which it distorted by up to 0.13 Å in PBEsol (which lowers the cell by 0.02 eV). Each method keeps its own lowest structure, and the others' began from r²SCAN+rVV10's.", "method": {"r²SCAN+rVV10": "Plane-wave PAW in the DFT code, with a cutoff of 510 eV (the middle of a smooth one), 2 × 2 k-points shifted off Γ, Gaussian smearing of 0.01 eV extrapolated to zero, and a dipole correction. Spin is collinear, with a free moment. Each site and saddle is converged to 0.03 eV/Å on DFT's own forces, and each saddle's DFT curvature along its path is negative or nearly zero, unless a doubt says otherwise. Forces had an SCF tolerance of 1e-6 eV an atom, which is looser than the default. Each energy had the default, and the program's search for lower electronic states.", "rev-vdW-DF2": "Converged in the same way in the same cell, with a cutoff of 510 eV. Its points began at r²SCAN+rVV10's, and it had no search of its own for other sites or paths.", "PBEsol": "Converged in the same way in the same cell, with a cutoff of 510 eV. r²SCAN+rVV10's points didn't give its barriers, so it had a search of its own, from those paths.", "HSE06+D3(BJ)": "Single points on r²SCAN+rVV10's structures, at 510 eV, with the search for lower electronic states. D3 has its published weights, under which its coefficients can jump along a path, so the barriers are HSE06's without it. Only each route's highest saddle was repeated.", "search": "The learned potential PET-MAD-S v1.6.0, corrected to this case's 399 r²SCAN+rVV10 points, proposed the structures. From 19 unlike places it found 26 sites and traced 235 paths between sites. Exchange with the surface's atoms isn't covered. Every energy here is DFT's, but which sites a saddle joins, and the stability of each point in other directions, rest on that corrected potential. Routes that stop at a minimum beneath the surface weren't sought.", "left_out": "The energies have no zero-point or thermal part, and no spin–orbit coupling. The cell is neutral, and the surface has no defects but those named."}, "known_errors": ["Against 87 measured barriers on flat faces, mostly of metals, r²SCAN+rVV10's median error is 26% (0.08 eV), more often too high than too low, which misses our mark of 20%. Between cases that share an adatom or a substrate and differ by over 0.1 eV, it has the right order in 169 of 186 pairs, with a mean error of 47% of the mean difference. The measurements have errors too, and those of different laboratories sometimes differ severalfold. Only 9 of them aren't on metals (Ge(001), Si(001), TiO2(110), graphene), and there the median error is 31% (0.09 eV), or 26% in PBEsol.", "Against 26 measured adsorption energies of metal atoms, nearly all on metals, r²SCAN+rVV10's median error is 26% (0.53 eV; always guessing the measured median gives 15%), and it binds too strongly in 21. That misses our mark of 10%.", "A harder search from other starts, begun on another potential, was made for 19 random cases of this sort (4 slower ones, on the less symmetric faces above all, had not ended, and may do worse). It changed 1 of 18 barriers by over 0.03 eV (+0.12 eV), and 3 more had a value in only one of the searches. Rearranged structures are only met by chance, and it met one over 0.1 eV below the usual search's lowest in 4 of those cases. In one its lowest site was 0.1 eV (3%) lower.", "Thicker or wider slabs of this sort weren't tried with an adatom."], "meanings": "An adsorption energy is from the clean slab and the free atom, and is negative where the atom binds. A barrier for hopping is the highest saddle on the lowest route that was found from the adatom's lowest site to a copy of it, less that site's energy. A structure counts as rearranged, and not as a site, if an atom of the slab has left its place, or if the adatom lies over 2 Å below where it would touch the slab from above (by covalent radii).", "doubts": ["Some of these results are doubtful; see the notes after them."], "energies_eV": {"barrier for hopping, in the easiest direction": {"r²SCAN+rVV10": 0.879, "rev-vdW-DF2": 0.691, "PBEsol": 0.724, "HSE06": 0.946}, "barrier for hopping, in any other direction": {"r²SCAN+rVV10": 1.019, "rev-vdW-DF2": 1.068, "HSE06": 1.15}, "adsorption energy": {"r²SCAN+rVV10": -3.421, "rev-vdW-DF2": -3.477, "PBEsol": -3.453, "HSE06+D3(BJ)": -3.37}}, "not_found": ["PBEsol has no barrier for hopping in any other direction, as its search was stopped before it had converged both the site and the saddle."], "agreement_between_methods": ["The barrier for hopping spans 0.255 eV among these 4 methods, or 31% of their mean size.", "The adsorption energy spans 0.107 eV among these 4 methods, or 3% of their mean size.", "They agree on the sign of each energy that more than one of them gives."], "rates_per_second": {"about": "At 25, 100, 250 and 400 °C, for crossing one copy of that saddle from the site that its barrier counts from, by transition-state theory with no tunnelling or recrossing. Every method takes r²SCAN+rVV10's prefactors, which treat the adatom alone, on a held slab, as a quantum harmonic oscillator. The prefactors haven't been checked against measurements, and an error of 0.1 eV in a barrier changes a rate 49-fold at 25 °C and 5.6-fold at 400 °C.", "hopping, in the easiest direction": {"prefactor": "3.0e12, 2.9e12, 2.9e12, 2.9e12 (from vibrations of 2.0, 2.2 and 9.3 THz at the site, and 2.5 and 5.8 THz across the saddle)", "r²SCAN+rVV10": "4.2e-3, 4.0e0, 9.8e3, 7.5e5", "rev-vdW-DF2": "6.3e0, 1.4e3, 6.4e5, 1.9e7", "PBEsol": "1.7e0, 4.9e2, 3.1e5, 1.1e7", "HSE06": "3.1e-4, 4.9e-1, 2.2e3, 2.4e5", "fastest_over_slowest": "2.0e4, 2.8e3, 2.9e2, 81"}, "hopping, in any other direction": {"prefactor": "5.6e12, 5.5e12, 5.3e12, 5.3e12 (from vibrations of 2.0, 2.2 and 9.3 THz at the site, and 2.2 and 3.6 THz across the saddle)", "r²SCAN+rVV10": "3.4e-5, 9.5e-2, 8.1e2, 1.2e5", "rev-vdW-DF2": "5.0e-6, 2.1e-2, 2.7e2, 5.3e4", "HSE06": "2.1e-7, 1.6e-3, 4.5e1, 1.3e4", "fastest_over_slowest": "1.6e2, 59, 18, 9.6"}}, "routes_in_r²SCAN+rVV10": {"barrier for hopping, in the easiest direction": "The route runs along the dimer rows. On the corrected potential the route has 8 moves, of 0.1, 0.1, 3.9, 0.1, 0.1, 3.9, 0.1 and 0.1 Å, and advances by (5.6, 5.6) Å. A move of under 0.3 Å is the surface's own rearrangement, such as a dimer's flip.", "barrier for hopping, in any other direction": "The route runs across the dimer rows. On the corrected potential the route has 8 moves, of 0.1, 0.1, 3.6, 0.1, 0.3, 3.6, 0.3 and 0.1 Å, and advances by (-5.7, 5.6) Å. A move of under 0.3 Å is the surface's own rearrangement, such as a dimer's flip."}, "sites_and_saddles_in_r²SCAN+rVV10": {"lowest site": {"nearest_neighbours_A": "1 Ge at 2.19", "height_over_the_clean_slab's_outermost_atom_A": 1.56, "most_displaced_atom_of_the_slab": "Ge, by 0.45 Å", "adatom's_Bader_charge_e": -0.58, "adatom's_Hirshfeld_moment_muB": 0.0, "cell's_moment_muB": 1.0, "highest_filled_and_lowest_empty_level_at_the_sampled_k_points_from_the_vacuum_eV": {"r²SCAN+rVV10": [-5.29, -4.74], "HSE06+D3(BJ)": [-5.41, -4.53]}, "atoms_around_the_adatom_A": "Cl 0.00 0.00 0.00; Ge -0.50 0.50 -2.08; Ge -2.29 2.29 -1.96; Ge 1.41 1.60 -3.17; Ge -1.60 -1.41 -3.17; Ge 2.38 3.27 -1.54; Ge -3.27 -2.38 -1.54"}, "saddle of the hop in the easiest direction": {"energy_over_the_lowest_site_eV": 0.879, "nearest_neighbours_A": "1 Ge at 2.59, 1 Ge at 2.69", "height_over_the_clean_slab's_outermost_atom_A": 1.22, "most_displaced_atom_of_the_slab": "Ge, by 0.79 Å", "adatom's_Bader_charge_e": -0.57, "adatom's_Hirshfeld_moment_muB": 0.0, "cell's_moment_muB": 1.0, "highest_filled_and_lowest_empty_level_at_the_sampled_k_points_from_the_vacuum_eV": {"r²SCAN+rVV10": [-5.23, -4.73], "HSE06+D3(BJ)": [-5.33, -4.53]}, "adatom's_rough_share_of_the_motion_along_the_path": 0.83, "atoms_around_the_adatom_A": "Cl 0.00 0.00 0.00; Ge 1.63 0.90 -1.80; Ge -0.99 -1.62 -1.90; Ge -0.25 0.26 -3.22; Ge 3.44 -0.79 -1.18; Ge 0.63 -3.51 -1.67"}, "saddle of the hop in another direction": {"energy_over_the_lowest_site_eV": 1.019, "nearest_neighbours_A": "1 Ge at 2.53, 1 Ge at 3.02", "height_over_the_clean_slab's_outermost_atom_A": 0.52, "most_displaced_atom_of_the_slab": "Ge, by 0.37 Å", "adatom's_Bader_charge_e": -0.63, "adatom's_Hirshfeld_moment_muB": 0.08, "cell's_moment_muB": 1.0, "highest_filled_and_lowest_empty_level_at_the_sampled_k_points_from_the_vacuum_eV": {"r²SCAN+rVV10": [-5.17, -4.77], "HSE06+D3(BJ)": [-5.24, -4.56]}, "adatom's_rough_share_of_the_motion_along_the_path": 0.68, "atoms_around_the_adatom_A": "Cl 0.00 0.00 0.00; Ge 1.70 -1.69 -0.80; Ge -1.95 1.95 -1.23; Ge 0.04 -2.85 -2.20; Ge 2.85 -0.04 -2.20; Ge -2.98 -0.04 -2.16; Ge 0.04 2.98 -2.16; Ge 1.41 1.45 -3.51; Ge -1.45 -1.41 -3.51"}, "other site 1": {"energy_over_the_lowest_site_eV": 0.034, "nearest_neighbours_A": "1 Ge at 2.19", "height_over_the_clean_slab's_outermost_atom_A": 1.55, "most_displaced_atom_of_the_slab": "Ge, by 0.93 Å, with its neighbours 2 Ge at 2.52, 1 Ge at 2.53 Å", "adatom's_Bader_charge_e": -0.57, "adatom's_Hirshfeld_moment_muB": 0.0, "cell's_moment_muB": 1.0, "highest_filled_and_lowest_empty_level_at_the_sampled_k_points_from_the_vacuum_eV": {"r²SCAN+rVV10": [-5.22, -4.79]}, "atoms_around_the_adatom_A": "Cl 0.00 0.00 0.00; Ge -0.60 0.60 -2.02; Ge -1.46 -1.37 -3.22; Ge 1.37 1.46 -3.22; Ge -2.38 2.38 -1.98; Ge -3.60 -2.14 -2.35; Ge 2.14 3.60 -2.35"}, "other site 2": {"energy_over_the_lowest_site_eV": 0.074, "nearest_neighbours_A": "1 Ge at 2.20", "height_over_the_clean_slab's_outermost_atom_A": 1.52, "most_displaced_atom_of_the_slab": "Ge, by 0.43 Å", "adatom's_Bader_charge_e": -0.59, "adatom's_Hirshfeld_moment_muB": 0.0, "atoms_around_the_adatom_A": "Cl 0.00 0.00 0.00; Ge -0.74 0.74 -1.94; Ge -1.68 -1.25 -3.14; Ge 1.25 1.68 -3.14; Ge -2.52 2.52 -1.42; Ge -3.37 -2.25 -1.51; Ge 2.25 3.37 -1.51"}}, "in_the_other_searches": {"PBEsol": {"lowest site": {"nearest_neighbours_A": "1 Ge at 2.21", "size_of_the_adatom's_moment_muB": 0.0}, "saddle of the easiest hop": {"nearest_neighbours_A": "1 Ge at 2.59, 1 Ge at 2.62", "size_of_the_adatom's_moment_muB": 0.0}}}, "clean_surface": {"band_edges_on_a_Γ_centred_2x2_mesh_from_the_vacuum_eV": {"r²SCAN+rVV10": [-4.95, -4.65], "HSE06+D3(BJ)": [-5.05, -4.41]}, "the_same_at_the_k_points_of_the_adatom's_runs,_which_can_miss_the_edges": {"r²SCAN+rVV10": [-5.0, -4.58], "HSE06+D3(BJ)": [-5.1, -4.34]}}, "free_atom": {"moment_muB": {"r²SCAN+rVV10": 1.0, "rev-vdW-DF2": 1.0, "PBEsol": 1.0, "HSE06+D3(BJ)": 1.0}}, "notes_on_the_results": {"doubts": ["The search in r²SCAN+rVV10 and PBEsol ended with a site or path that DFT hadn't converged and that might change a barrier.", "The search in r²SCAN+rVV10 and PBEsol stopped at its limit of paths or time, with rival routes untraced, so a barrier may be too high, and the direction that is called the easiest is only the easiest that was found.", "In PBEsol the routes are those of an earlier round of the search. The last round's corrected potential lost one of them, or put its site or top at a point that DFT hadn't converged, within 0.1 eV.", "PBEsol converged on a lower saddle than the one given, which the search's last paths don't include, so it may have missed a lower route.", "The separate search in PBEsol gave a lower barrier for hopping in the easiest direction. Its saddle isn't quite r²SCAN+rVV10's, so the difference may be a missed path's, and not the functional's.", "At the other site 1 an atom far from the adatom has moved by 0.9 Å, so its energy probably depends on the cell's size.", "In r²SCAN+rVV10 the other site 2 has partly filled or nearly touching levels, so the energy and moment there may depend on the cell and the k-mesh, and no polaron was sought."]}, "run_times": ["r²SCAN+rVV10 relaxation of a clean slab (72 atoms): 146 s on 16 vCPUs (AMD EPYC).", "search for sites and paths on the learned potential PET-MAD-S v1.6.0 (73 atoms): 258 s on 8 vCPUs (AMD EPYC).", "r²SCAN+rVV10 single points that steer the search in the DFT code, 61 runs (73 atoms): 62 to 480 s each on 16 vCPUs (AMD EPYC, AMD EPYC 9755, Intel Xeon, Intel Xeon 6975P-C, Intel Xeon Platinum 8488C).", "search for sites and paths on the learned potential PET-MAD-S v1.6.0, corrected to the DFT points so far (73 atoms): 1,697 s on 8 vCPUs (AMD EPYC).", "search for sites and paths on the learned potential PET-MAD-S v1.6.0, corrected to the DFT points so far, 23 runs (73 atoms): 1,368 to 8,050 s each on 16 vCPUs (AMD EPYC, Intel Xeon).", "r²SCAN+rVV10 points that settle a minimum, and its search for lower states, in the DFT code, 7 runs (73 atoms): 329 to 4,030 s each on 16 vCPUs (AMD EPYC, Intel Xeon).", "r²SCAN+rVV10 points that settle a saddle, and its search for lower states, in the DFT code, 10 runs (73 atoms): 403 to 3,111 s each on 16 vCPUs (AMD EPYC, Intel Xeon).", "r²SCAN+rVV10 single points that steer the search in the DFT code, 24 runs (73 atoms): 10 to 28 s each on one H100.", "r²SCAN+rVV10 points that settle a minimum, and its search for lower states, in the DFT code, 5 runs (73 atoms): 43 to 91 s each on one H100.", "r²SCAN+rVV10 points that settle a saddle, and its search for lower states, in the DFT code, 12 runs (73 atoms): 42 to 98 s each on one H100.", "r²SCAN+rVV10 single point of a clean slab, with the search for lower states, in the DFT code (72 atoms): 133 s on 16 vCPUs (AMD EPYC).", "r²SCAN+rVV10 states of a free atom in the DFT code (1 atoms): 708 s on 8 vCPUs (Intel Xeon).", "r²SCAN+rVV10 single point of a clean slab, for its band edges, in the DFT code (72 atoms): 8 s on one H100.", "r²SCAN+rVV10 single points for the adatom's vibrations in the DFT code, 3 runs (73 atoms): 23 to 25 s each on one H100.", "rev-vdW-DF2 relaxation of a clean slab, 2 runs (72 atoms): 37 to 147 s each on 16 vCPUs (AMD EPYC).", "rev-vdW-DF2 single point of a clean slab, with the search for lower states, in the DFT code (72 atoms): 95 s on 16 vCPUs (AMD EPYC).", "rev-vdW-DF2 states of a free atom in the DFT code (1 atoms): 149 s on 8 vCPUs (AMD EPYC).", "rev-vdW-DF2 points that settle a saddle, and its search for lower states, in the DFT code, 2 runs (73 atoms): 79 to 83 s each on one H100.", "rev-vdW-DF2 points that settle a minimum, and its search for lower states, in the DFT code, 3 runs (73 atoms): 40 to 61 s each on one H100.", "PBEsol relaxation of a clean slab, 2 runs (72 atoms): 24 to 127 s each on 16 vCPUs (AMD EPYC).", "PBEsol single point of a clean slab, with the search for lower states, in the DFT code (72 atoms): 81 s on 16 vCPUs (AMD EPYC).", "PBEsol states of a free atom in the DFT code (1 atoms): 95 s on 8 vCPUs (Intel Xeon).", "PBEsol points that settle a saddle, and its search for lower states, in the DFT code, 17 runs (73 atoms): 34 to 130 s each on one H100.", "PBEsol points that settle a minimum, and its search for lower states, in the DFT code, 4 runs (73 atoms): 25 to 76 s each on one H100.", "PBEsol single points that steer the search in the DFT code, 67 runs (73 atoms): 9 to 21 s each on one H100.", "HSE06+D3(BJ) single point of a clean slab, with the search for lower states, in the DFT code (72 atoms): 41 s on one H200.", "HSE06+D3(BJ) states of a free atom in the DFT code (1 atoms): 145 s on 8 vCPUs (Intel Xeon).", "HSE06+D3(BJ) single point of a clean slab, for its band edges, in the DFT code (72 atoms): 12 s on one H200.", "HSE06+D3(BJ) single points, with the search for lower states, in the DFT code (73 atoms): 91 s on one H100."]}